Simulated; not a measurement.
{"formula": "La5CoIn", "space_group": "P4/mmm", "property": "relaxed structure and formation energy", "method": {"name": "r²SCAN", "program": "dft", "known_error": "On magnetic metals in our tests, it missed measured formation enthalpies by 0.08 eV per atom and volumes by 2% on average. Its competing phases and elements may have used any of our builds. Put on one zero, their energies agreed within 0.13 meV per atom in nine of ten, but about one magnetic run in fifty ended in another state."}, "notes": ["A learned potential took the relaxation's first steps, and DFT finished it. No distortion of lower symmetry was looked for, except any that an order of spins or orbitals brings, so the crystal may be unstable against one.", "The hull is built from a list of measured and predicted phases of these elements, in the same method. Most of those were relaxed by a learned potential and then loosely by DFT, which in a few left the potential's cell as it was.", "In our tests the cohesive energies of 22 transition metals missed by 0.4 eV per atom on average, and a compound carries its elements' errors in proportion.", "The states at the Fermi level are averaged over about 0.1 eV.", "A label such as La1 counts that element's sites, in the structure's order.", "The formation energy is relative to double hcp La, ferromagnetic fcc Co (lower in r²SCAN than its usual form) and tetragonal In.", "Our list of phases has no other structure of this formula, so none was compared.", "r²SCAN puts the magnetic metals Cr, Fe and Co too low in energy beside many of their compounds, so one that has been made can seem unstable, most of all where that element is among its competing phases. In our tests, the formation energies of CoSb, Co₂P, Zr₂Co, HfCo₂, FeGe, FeSi and Cr₃Si lay about 0.1 to 0.2 eV per atom above measured ones, but those of Pt's alloys with Cr or Fe (CrPt₃, FePt, FePt₃ and Fe₃Pt) lay about as far below.", "r²SCAN can give a metal moments that are too large, or that the real one lacks, and can choose the wrong order."], "structure": {"cell": {"a": 5.083, "c": 8.247}, "sites": [["La", "1a", 0, 0, 0], ["La", "4i", 0, 0.5, 0.307], ["Co", "1b", 0, 0, 0.5], ["In", "1c", 0.5, 0.5, 0]], "relaxed_in": "r²SCAN", "before_relaxation": {"source": "a calculated one from the Alexandria database", "space_group": "P4/mmm", "cell": {"a": 5.014, "c": 8.338}, "sites": [["La", "1a", 0, 0, 0], ["La", "4i", 0, 0.5, 0.3066], ["Co", "1b", 0, 0, 0.5], ["In", "1c", 0.5, 0.5, 0]]}}, "values": {"formation_energy_eV_per_atom": -0.192, "energy_above_hull_meV_per_atom": 64, "cohesive_energy_eV_per_atom": 4.02, "band_gap_eV": 0.0, "states_at_fermi_level_per_eV_per_atom": 1.18, "unenhanced_sommerfeld_coefficient_mJ_per_K2_per_mol_of_atoms": 2.78, "density_g_per_cm3": 6.77, "volume_Å3_per_atom": 30.44, "magnetic_order": "antiferromagnetic", "kind_of_order_is_decided_in_this_method": true, "net_moment_μB_per_formula_unit": 0.0, "dimensions_of_bonding": 3, "is_polar": false, "nearest_neighbours_Å": {"La–Co": 3.0, "La–La": 3.18, "La–In": 3.59}, "neighbours": {"La1": "8 La at 3.59 Å and 4 In at 3.59 Å", "La2": "2 Co at 3.00 Å, 7 La (1 at 3.18 and 6 at 3.59 Å) and 2 In at 3.59 Å", "Co": "8 La at 3.00 Å [cube]", "In": "12 La at 3.59 Å [cuboctahedron]"}, "lowest_mixture_of_other_formulas": [{"formula": "La8CoIn3", "space_group": "P6_3mc", "share_of_atoms": 0.571, "formation_energy_eV_per_atom": -0.41, "structure_is_by_analogy": true}, {"formula": "La4Co", "space_group": "I4_1/amd", "share_of_atoms": 0.397, "formation_energy_eV_per_atom": -0.05, "structure_is_from": "Alexandria"}, {"formula": "LaCo", "space_group": "P6_3/mmc", "share_of_atoms": 0.032, "formation_energy_eV_per_atom": -0.07, "structure_is_from": "our own calculations"}], "energy_above_that_mixture_meV_per_atom": 64}, "run_times": {"relaxation_and_ground_state": ["The learned potential PET-OMat, first guess at the structure, which DFT may not use (7 atoms): 7 s on 4 vCPUs (AMD EPYC).", "r²SCAN single point, 7 runs: from 12 s (7 atoms, 216 k-points, light settings) to 70 s (7 atoms, 400 k-points, spin-polarised) on 4 vCPUs (AMD EPYC), summing to 4.2 min.", "r²SCAN single point, 6 runs (spin-polarised): from 8 s (14 atoms, 128 k-points, light settings) to 65 s (28 atoms, 64 k-points, light settings) on 16 vCPUs (AMD EPYC), summing to 2.3 min.", "r²SCAN relaxation, 2 runs (spin-polarised): 21 s (7 atoms, 192 k-points, 6 steps) and 24 s (14 atoms, 96 k-points, 4 steps) on 16 vCPUs (AMD EPYC).", "r²SCAN single point with band energies (14 atoms, 200 k-points, bands at 78 k-points, spin-polarised): 45 s on 16 vCPUs (AMD EPYC).", "Together these used 78 vCPU-minutes."]}}